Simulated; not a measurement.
{"fragment": "HCO", "formula": "CHO", "covered_by": "dmpd*, 2 in the cell, or 1.3 a nm²", "abbreviations": {"dmpd": "2,4-dimethylpentadienyl, C7H11"}, "face": "Ru(0001)", "about": "Part of a network of reactions for the thermal atomic layer deposition of Ru on itself. The slab was cut from the crystal at rev-vdW-DF2's lattice (a = 2.711, c = 4.276 Å), and is 6.4 Å thick, with its lowest 50% of atoms held. In rev-vdW-DF2's tests of this slab with Cl, CO and an adatom, a finer k-mesh than the energies' moved an energy of adsorption by up to 0.01 eV (0.5%), a wider cell (where the site was the same) by 0.01 eV (0.6%), and more held layers by 0.07 eV (3.3%), where the percentages are of those energies' mean size.", "method": "Plane-wave PAW DFT in our DFT code. rev-vdW-DF2 made the structures and vibrations, from starts that learned potentials proposed, and r²SCAN+rVV10, optB88-vdW and RPBE are single points on those structures. optB88-vdW is close kin to rev-vdW-DF2, so their agreement shows little. RPBE has no dispersion, so it binds large fragments too weakly, to the slab and to each other. A star marks what is adsorbed. Energies are electronic, with no zero-point energy unless they say so. PET-MAD ran with D3 dispersion. The slab is Ru100, with its lowest 50 atoms held, in a cell of 1.59 nm² by 25 Å, with a dipole correction. Its k-mesh is 2×2 shifted for structures and 3×3 shifted for energies, which are extrapolated from a Gaussian smearing of 0.2 eV. Each energy had a search for lower electronic states. rev-vdW-DF2's also tested for a magnet, and the other methods have spin only where it found one. In a bond or a structure the slab's atoms are marked (s) and the layer's (l), and z is from the slab's highest atom under the layer alone. Atoms count as bonded within 1.22 times the sum of their covalent radii plus 0.1 Å, and hollows of different stacking aren't told apart. Wavenumbers are with the slab held still, so by the reduced mass the stretch of a bond to one of its atoms is too low, by up to about half where that atom is much the lighter. The layer is held still too, so the stretch of a heavy atom's bond to one of its light atoms can be several times too low. The layer's copies are spectators, and whatever the equation names is added to them. Every structure has that same count, which stay whole on the slab but are arranged anew, and its energy is taken against the layer alone, as its own search arranged it, which needn't be the lowest way. What is added can squeeze the spectators into the rest of a small cell, which can cost more than on a wide face at this coverage. Only a metal atom that is added, bare or in a complex, may bond to spectators, and not if one of its ligands is their like. Any other bond to one counts as another species, and so as another step. Whether such a layer would form, or last at a process's temperature, isn't tested here.", "the_layer_alone_in_rev-vdW-DF2": {"copies_by_their_bonds": {"C to 1 Ru (×3); C to 3 Ru (×2); H to 1 Ru": 2}}, "known_errors": ["Against 9 binding energies of H, O and small molecules on Ru, Rh and Ir, derived from measurements, the mean absolute error was 0.33 eV (29% of the mean size) in rev-vdW-DF2, 0.49 (43%) in r²SCAN+rVV10, 0.33 (29%) in optB88-vdW and 0.29 (25%) in RPBE. In rev-vdW-DF2, all of them were too strong. RPBE's error is mostly that of NH₃ and two alkanes, which it binds too weakly or not at all. In rev-vdW-DF2, 7 differences between them of over 0.2 eV (0.61 on average) were 25% off, and 100% had the right sign. So rev-vdW-DF2 missed our pass mark (0.2 eV and 25%, with differences under 50% off and 85% right in sign). Trends between faces are barely tested. No measured case had a halogen, a precursor or a large ligand, or was on Mo or a compound.", "That check is of clean faces. Among spectators only two values were checked, water's binding among O on Ru and CO's barrier to burning among O on Rh (with 0.44 of a layer, against the measured 0.5), and the mean absolute error was 0.18 eV (20% of the mean size) in rev-vdW-DF2, 0.33 (37%) in r²SCAN+rVV10, 0.18 (21%) in optB88-vdW and 0.27 (30%) in RPBE. These are too few for a pass.", "A lower arrangement may exist. A fragment that is no step's reactant has seldom had such a start.", "Of 161 random states and tops on covered faces, a search twice as long from another seed found one lower by over 0.1 eV for 29 (18%), by 1.12 eV at most, and only a higher one for 25. It found one for 1 of the 2 that had none.", "In 14 random cases with no spin in the narrower cells, VASP's r²SCAN+rVV10 gave the saddles' heights over their two ends within 0.008 eV of this program's on average (1.0% of their mean size), and 0.04 eV at worst."], "search": "The learned potential PET-MAD relaxed 73 starts, and then 32 changes to the lowest. Some were set aside, as it broke up (5 starts); a spectator broke up (2 starts); it bonded to a spectator (1 start). Another learned potential relaxed the lowest again. DFT relaxed 4 of the proposed structures.", "reaction": "CH4(g) + H2O(g) → HCO* + 2.5 H2(g)", "its_energy_eV": {"covered": {"rev-vdW-DF2": 1.09, "r²SCAN+rVV10": 1.22, "optB88-vdW": 1.01, "RPBE": 1.75, "range": "0.74 eV, 58% of their mean size (0.21 eV without RPBE)", "signs": "agree"}}, "in_rev-vdW-DF2": {"bonded": "C to 1 Ru; O to 1 Ru", "bonds_to_the_slab_Å": {"C1–Ru(s)": [1.98], "O3–Ru(s)": [2.15]}, "own_bonds_Å": {"C1–H2": 1.11, "C1–O3": 1.27}, "bader_charge_e": -0.48, "bader_charges_e": {"C1": 0.56, "H2": 0.04, "O3": -1.08}, "work_function_eV": {"the_layer_alone": 3.85, "with_it": 3.83}, "wavenumbers_cm-1": "75 194 216 355 528 742 1211 1320 2817", "to_the_nearest_spectators_Å": ["O3–H(l) 2.97", "O3–H(l) 3.80"], "structure_Å": "C1 0.00 0.00 1.78; H2 0.30 -0.53 2.72; O3 -0.66 1.08 1.95; Ru(s) 0.46 -0.71 -0.01; Ru(s) -0.88 1.63 -0.11; H(l) -3.38 2.25 2.07; H(l) 0.49 4.69 2.12"}, "notes": ["So that value says nothing of the layer's effect, and isn't given."], "doubts": ["Some of these results are doubtful; see the notes after them."], "notes_on_the_results": {"doubts": ["In rev-vdW-DF2 3 of 4 starts of HCO* didn't stay as they were. The lowest of those became CO* + H*, 1.03 eV below the given state, which may be short-lived."]}, "run_times": ["a search for a fragment's layers with the learned potential PET-MAD (244 atoms): 5,777 s on 16 vCPUs (AMD EPYC).", "anneals by molecular dynamics, and relaxations with a learned potential, and not DFT (136 atoms): 109 s on one shared H100.", "relaxations with a learned potential, and not DFT, 2 runs (136 to 139 atoms): 1 to 3 s each on one shared H100.", "rev-vdW-DF2 relaxation of a slab in our DFT code, 8 runs (136 to 139 atoms): 259 to 1,083 s each on 16 vCPUs (AMD EPYC, Intel Xeon).", "rev-vdW-DF2 single point on a slab in our DFT code, with a search for lower electronic states, 4 runs (136 to 139 atoms): 92 to 1,024 s each on 16 vCPUs (AMD EPYC).", "a search for a fragment's poses with the learned potential PET-MAD (103 atoms): 257 s on 16 vCPUs (AMD EPYC).", "a search for a fragment's poses among spectators with the learned potential PET-MAD (139 atoms): 458 s on 16 vCPUs (AMD EPYC).", "r²SCAN+rVV10 single point on a slab in our DFT code, with a search for lower electronic states, 2 runs (136 to 139 atoms): 489 to 559 s each on 16 vCPUs (AMD EPYC).", "optB88-vdW single point on a slab in our DFT code, with a search for lower electronic states, 2 runs (136 to 139 atoms): 145 to 180 s each on 16 vCPUs (AMD EPYC, Intel Xeon).", "RPBE single point on a slab in our DFT code, with a search for lower electronic states, 2 runs (136 to 139 atoms): 117 to 142 s each on 16 vCPUs (AMD EPYC).", "rev-vdW-DF2 force constants of an adsorbate by finite differences in our DFT code (139 atoms): 1,685 s on 16 vCPUs (Intel Xeon)."]}